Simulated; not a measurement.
{"material": "amorphous SiO₂/largely crystalline HfO₂ with an oxide layer of U, at 10.9×10¹⁴ cations/cm²", "family": "thinner and thicker dipole layers between amorphous silica and largely crystalline hafnia", "design": {"dopant": "U", "codopant": null, "share": 50, "cations": 12}, "added_cations_1e14_per_cm2": {"U": 10.88}, "method": "Learned potentials made this structure. NEP89 quenched the two films, and PET-MAD relaxed them, and then, with every mass set to 25 u, melted the middle of the stack at 5000 K, held it at 3200 K for 4.5 ps, cooled it to 1400 K in 9 ps and then to 100 K, and relaxed it. r²SCAN at 500 eV (PAW, Γ point, dipole correction) then relaxed it for up to 12 steps, towards 0.12 eV/Å. Atoms tagged 0 stayed where the potentials put them, and those tagged 2 moved as one body. The undoped stacks' and crystalline oxides' values were calculated beforehand in the DFT code, with the same PAW files. A threshold shift is the vacuum step of a blank, which is the same stack with a layer of HfO₂, less this stack's. The blank's layer has as many cations as this one. What HSE06 adds to the blank is taken from a blank with eight. No cell was tested for whether bonds still join the silica to the hafnia.", "check_against_measurements": "At this dose the method failed its check. With La, Al and Y, mean shifts from the blank were 0.37 V off, where predicting no shift gives 0.29, though the three came out in the measured order. From the stack with no layer, which wasn't the check's zero, they were 0.20 V off. The measured values were interpolated or scaled from other doses, and the other elements and quantities are unchecked at this one. No measured shift was compared for U.", "limits": "There is no silicon channel, gate metal or fixed charge, and the layer was put at the interface by hand. The potentials have no explicit long-range electrostatics. PET-MAD's energies favour large dipoles more than r²SCAN's do, so it probably exaggerates differences between layers. The slab's free faces can set its gap. The melt's height is fixed by an assumed volume for each oxide, which the added thickness mostly repeats.", "note": "This is one small glass. Its step scatters from glass to glass by 0.6 to 1.2 V, depending on the layer, so only the mean of many is a prediction. A state's shares are as the DFT code divides it among the atoms, and another division would give other shares.", "zero_of_the_shifts": "The blank only adds HfO₂ to HfO₂, which should shift nothing, yet its vacuum step lies 0.41 ± 0.05 V from that of the stack with no layer, for an unknown cause. So the zero of these shifts is unsure by about that much, and those from the blank were mostly more negative than the measured ones. This layer's mean shift is negative from the blank and positive from the stack with no layer, so the calculation doesn't show which way it moves a threshold.", "threshold_shift_of_all_cells_V": {"mean": -0.301, "standard_error": 0.068, "cells": 117, "mean_from_the_stack_with_no_layer": 0.096}, "left_out_of_the_mean_because": "the gap was under 0.2 eV", "r2SCAN": {"vacuum_step_hafnia_less_silica_eV": -2.557, "slab_gap_eV": 0.009, "highest_filled_state_shares": {"Si": 0.04, "O": 0.96, "Hf": 0.0, "U": 0.0}, "lowest_empty_state_shares": {"Si": 0.0, "O": 0.11, "Hf": 0.0, "U": 0.89}, "threshold_shift_V": 0.831, "largest_force_left_eV_per_angstrom": 0.395, "dopants": {"U": {"effective_coordination_number": 4.5, "oxygen_bond_angstrom": 2.012, "share_of_its_oxygens_on_Si": 0.2, "share_of_its_oxygens_on_Hf": 0.41}}, "Si_O_Si_bridges": 39, "oxygens_on_one_Si": 18, "O_O_bonds": 0}, "structure_from_the_learned_potentials": {"cell_angstrom": [10.5, 10.5, 33.0], "elements": "Si Si O O O O Si Si O Si Si Si O O Si O O O O O Si Si Si O Si Si O O Si Si O Si O O O O O Si Si O O O O O O O O O O O Si O Si O O O Si O O O Si O O O O O O O O Si Si O O O O O O O O Hf Hf O Hf Hf O O Hf O O Hf Hf O O O Hf O O O O O O O Hf O O Hf Hf Hf Hf O O Hf Hf O O O Hf Hf O O O O O O Hf O O Hf Hf O O O O Hf O O Hf O O O Hf O Hf O U O U O U O O O O O O O O O O O U O O U O O O O O O O O O O U U O O O U O O O U O O U O O U O U", "tags": "010100010111011111010101011000001110111100011011101101011010000110011010122222112222222112211212121211111112222112212221112122121212211111221111111111111111111111111111111111111111111111111111", "positions_angstrom": [[0.085, 1.847, 6.46], [0.856, 7.839, 9.271], [5.733, 1.923, 9.123], [3.189, 3.798, 12.523], [9.48, 2.924, 5.829], [9.494, 8.159, 6.4], [8.336, 3.964, 6.456], [1.643, 0.456, 13.808], [6.788, 7.422, 6.17], [3.093, 4.494, 11.067], [6.94, 1.955, 10.221], [3.831, 2.728, 13.524], [6.843, 3.628, 5.881], [3.043, 7.873, 12.139], [4.395, 7.29, 11.394], [4.148, 5.719, 11.086], [9.018, 5.446, 19.315], [1.479, 9.961, 12.593], [8.656, 5.58, 6.352], [9.936, 3.679, 13.273], [0.212, 9.227, 6.751], [0.017, 5.239, 10.401], [4.4, 2.756, 8.728], [9.433, 5.59, 11.516], [8.275, 7.118, 6.832], [7.987, 6.684, 19.596], [0.777, 8.35, 10.785], [4.267, 8.167, 5.389], [3.259, 9.254, 6.139], [3.869, 7.798, 8.507], [1.657, 8.867, 6.028], [5.261, 3.991, 6.142], [9.77, 2.781, 15.948], [8.674, 0.372, 16.525], [6.951, 5.342, 13.295], [4.216, 2.88, 5.517], [2.844, 1.463, 13.587], [6.635, 1.366, 12.923], [6.775, 6.928, 13.45], [3.561, 3.396, 9.956], [1.594, 2.156, 5.911], [10.28, 0.24, 6.264], [2.362, 7.375, 8.935], [4.64, 7.992, 9.937], [2.089, 2.035, 16.938], [8.092, 7.309, 8.452], [8.396, 1.578, 9.573], [1.367, 3.719, 14.9], [7.12, 3.434, 10.839], [3.715, 9.208, 7.71], [9.716, 7.476, 14.164], [6.688, 0.131, 14.022], [5.203, 6.975, 6.068], [8.283, 7.578, 13.394], [8.313, 3.641, 8.036], [7.817, 2.365, 13.268], [0.025, 2.87, 14.468], [0.012, 2.103, 8.062], [0.044, 6.41, 9.223], [4.516, 6.73, 7.508], [3.172, 1.799, 6.188], [5.078, 5.465, 5.442], [3.427, 1.845, 7.799], [1.588, 5.057, 10.857], [10.062, 3.733, 9.954], [3.462, 0.288, 5.632], [4.916, 3.97, 7.754], [0.581, 8.879, 20.282], [6.664, 0.842, 11.385], [9.313, 2.744, 8.93], [1.5, 8.39, 12.205], [0.502, 9.185, 8.37], [0.598, 4.364, 17.549], [4.306, 4.286, 25.798], [1.829, 2.531, 27.556], [4.638, 6.036, 27.61], [9.888, 2.528, 27.611], [1.829, 6.033, 27.557], [3.991, 3.384, 15.018], [9.298, 8.893, 17.192], [3.195, 9.533, 26.083], [7.078, 9.534, 27.555], [5.783, 7.782, 27.185], [0.531, 4.278, 27.186], [4.305, 0.784, 25.799], [1.778, 7.783, 25.598], [0.53, 7.779, 27.184], [9.724, 0.692, 22.186], [4.499, 10.318, 21.396], [0.534, 0.779, 27.186], [8.446, 9.532, 26.083], [6.512, 1.01, 18.356], [7.493, 9.705, 21.522], [9.558, 0.78, 25.798], [8.21, 4.163, 12.343], [7.028, 7.779, 25.598], [3.151, 2.557, 24.013], [1.829, 9.531, 27.556], [4.848, 5.105, 21.275], [7.08, 6.034, 27.558], [6.745, 3.774, 19.69], [3.254, 9.516, 23.973], [5.787, 3.425, 21.541], [5.673, 2.167, 23.126], [2.058, 10.024, 15.128], [7.356, 7.876, 23.151], [0.132, 7.601, 23.736], [3.194, 6.035, 26.083], [5.78, 0.782, 27.186], [4.637, 9.532, 27.61], [7.076, 2.531, 27.555], [4.167, 0.755, 23.306], [5.268, 6.872, 20.479], [9.888, 6.03, 27.608], [1.778, 4.282, 25.6], [9.266, 0.177, 19.083], [8.445, 2.529, 26.084], [8.445, 6.03, 26.083], [4.635, 2.535, 27.611], [7.673, 4.184, 22.03], [0.414, 2.903, 23.748], [10.054, 3.913, 21.576], [9.556, 4.278, 25.799], [8.366, 2.463, 24.0], [3.195, 2.534, 26.083], [7.028, 0.781, 25.599], [8.398, 6.206, 23.945], [5.78, 4.283, 27.187], [9.214, 4.246, 23.445], [7.025, 4.284, 25.6], [9.703, 8.636, 15.308], [1.778, 0.784, 25.598], [9.556, 7.781, 25.796], [3.448, 7.733, 23.021], [8.208, 9.514, 24.016], [3.171, 5.924, 23.935], [7.382, 0.793, 23.21], [0.184, 2.502, 19.534], [4.306, 7.784, 25.796], [9.888, 9.53, 27.61], [0.699, 0.86, 23.618], [2.173, 0.914, 22.268], [1.988, 4.241, 23.536], [5.792, 10.16, 23.565], [9.746, 5.622, 17.01], [2.344, 3.682, 21.525], [6.243, 3.737, 17.52], [6.979, 9.051, 16.911], [8.719, 3.34, 20.314], [7.298, 1.727, 21.148], [5.464, 7.513, 22.602], [8.521, 2.691, 18.336], [5.697, 7.496, 12.356], [4.467, 2.191, 20.513], [0.325, 1.291, 14.179], [0.359, 9.524, 24.096], [1.564, 7.623, 22.492], [9.318, 7.934, 22.242], [6.616, 6.325, 18.751], [7.334, 6.836, 21.075], [2.978, 10.399, 16.824], [5.236, 2.174, 13.054], [9.916, 6.054, 14.996], [2.061, 7.285, 19.259], [0.381, 5.501, 23.654], [0.266, 7.363, 17.7], [8.655, 8.116, 19.209], [1.623, 5.672, 19.866], [5.227, 5.346, 16.544], [6.175, 7.288, 14.959], [8.373, 6.957, 16.897], [2.424, 8.838, 18.374], [4.1, 0.266, 18.288], [0.557, 7.615, 13.267], [10.09, 1.551, 17.609], [5.558, 7.267, 16.919], [3.487, 7.688, 20.958], [4.195, 8.568, 16.439], [1.988, 0.689, 19.478], [9.402, 9.525, 20.839], [6.58, 2.325, 15.944], [4.167, 6.782, 18.647], [4.471, 3.277, 17.96], [2.633, 3.968, 16.467], [7.768, 4.501, 16.776], [0.528, 10.321, 17.255], [2.226, 2.155, 20.448], [2.601, 5.799, 16.55], [5.792, 8.832, 19.516], [6.604, 0.383, 16.068], [4.588, 0.617, 15.76], [5.668, 0.246, 19.945]]}, "structure_after_r2SCAN": {"cell_angstrom": [10.5, 10.5, 33.0], "elements": "Si Si O O O O Si Si O Si Si Si O O Si O O O O O Si Si Si O Si Si O O Si Si O Si O O O O O Si Si O O O O O O O O O O O Si O Si O O O Si O O O Si O O O O O O O O Si Si O O O O O O O O Hf Hf O Hf Hf O O Hf O O Hf Hf O O O Hf O O O O O O O Hf O O Hf Hf Hf Hf O O Hf Hf O O O Hf Hf O O O O O O Hf O O Hf Hf O O O O Hf O O Hf O O O Hf O Hf O U O U O U O O O O O O O O O O O U O O U O O O O O O O O O O U U O O O U O O O U O O U O O U O U", "tags": "010100010111011111010101011000001110111100011011101101011010000110011010122222112222222112211212121211111112222112212221112122121212211111221111111111111111111111111111111111111111111111111111", "positions_angstrom": [[0.085, 1.847, 6.46], [0.877, 7.882, 9.297], [5.733, 1.923, 9.123], [3.188, 3.793, 12.495], [9.48, 2.924, 5.829], [9.494, 8.159, 6.4], [8.336, 3.964, 6.456], [1.739, 0.648, 13.846], [6.788, 7.422, 6.17], [3.072, 4.52, 11.047], [6.928, 1.984, 10.235], [3.949, 2.791, 13.471], [6.843, 3.628, 5.881], [3.026, 7.948, 12.19], [4.352, 7.339, 11.406], [4.092, 5.768, 11.124], [8.911, 5.907, 19.368], [1.486, 10.055, 12.734], [8.656, 5.58, 6.352], [9.788, 4.058, 13.633], [0.212, 9.227, 6.751], [-0.007, 5.254, 10.404], [4.4, 2.756, 8.728], [9.404, 5.581, 11.531], [8.275, 7.118, 6.832], [7.887, 7.202, 19.541], [0.838, 8.489, 10.788], [4.267, 8.167, 5.389], [3.259, 9.254, 6.139], [3.869, 7.798, 8.507], [1.657, 8.867, 6.028], [5.261, 3.991, 6.142], [10.02, 2.987, 16.141], [8.687, 0.59, 16.889], [6.876, 5.368, 13.37], [4.216, 2.88, 5.517], [3.083, 1.441, 13.556], [6.739, 1.433, 12.936], [6.667, 6.948, 13.515], [3.566, 3.426, 9.953], [1.594, 2.156, 5.911], [10.28, 0.24, 6.264], [2.362, 7.375, 8.935], [4.621, 8.014, 9.95], [2.139, 2.467, 17.065], [8.092, 7.309, 8.452], [8.392, 1.603, 9.613], [1.498, 4.029, 14.944], [7.089, 3.46, 10.884], [3.715, 9.208, 7.71], [9.693, 7.651, 14.209], [6.689, 0.259, 14.113], [5.203, 6.975, 6.068], [8.182, 7.591, 13.602], [8.313, 3.641, 8.036], [8.023, 2.329, 13.19], [0.125, 3.169, 14.587], [0.012, 2.103, 8.062], [0.026, 6.478, 9.294], [4.516, 6.73, 7.508], [3.172, 1.799, 6.188], [5.078, 5.465, 5.442], [3.427, 1.845, 7.799], [1.559, 5.056, 10.879], [10.062, 3.748, 9.949], [3.462, 0.288, 5.632], [4.916, 3.97, 7.754], [0.445, 9.447, 20.511], [6.626, 0.876, 11.415], [9.313, 2.744, 8.93], [1.493, 8.51, 12.233], [0.502, 9.185, 8.37], [1.076, 5.031, 17.532], [4.106, 4.754, 25.936], [1.63, 2.999, 27.694], [4.438, 6.504, 27.748], [9.688, 2.997, 27.748], [1.63, 6.502, 27.694], [4.039, 3.521, 14.96], [9.398, 9.151, 17.147], [2.996, 10.001, 26.221], [6.878, 10.003, 27.692], [5.584, 8.25, 27.322], [0.332, 4.746, 27.323], [4.106, 1.252, 25.937], [1.578, 8.252, 25.735], [0.331, 8.248, 27.322], [9.478, 1.173, 22.415], [4.254, 10.747, 21.481], [0.334, 1.247, 27.323], [8.246, 10.0, 26.22], [6.525, 1.185, 18.48], [7.336, 10.086, 21.616], [9.358, 1.249, 25.936], [8.173, 4.227, 12.39], [6.829, 8.248, 25.735], [2.882, 2.97, 24.143], [1.63, 9.999, 27.694], [4.789, 5.5, 21.275], [6.88, 6.503, 27.695], [6.692, 4.15, 19.744], [3.098, 9.989, 24.09], [5.667, 3.813, 21.664], [5.457, 2.678, 23.298], [1.994, 10.383, 15.301], [7.245, 8.294, 23.307], [0.122, 8.118, 23.906], [2.995, 6.504, 26.221], [5.581, 1.25, 27.323], [4.438, 10.0, 27.747], [6.876, 2.999, 27.692], [3.982, 1.223, 23.398], [5.227, 7.251, 20.518], [9.689, 6.498, 27.745], [1.578, 4.751, 25.738], [9.344, 0.999, 19.566], [8.245, 2.997, 26.222], [8.246, 6.498, 26.22], [4.436, 3.004, 27.749], [7.565, 4.618, 22.106], [0.207, 3.389, 23.929], [9.96, 4.348, 21.737], [9.356, 4.746, 25.937], [8.161, 2.965, 24.14], [2.996, 3.003, 26.22], [6.828, 1.25, 25.736], [8.154, 6.607, 24.078], [5.581, 4.752, 27.324], [9.04, 4.726, 23.607], [6.826, 4.752, 25.738], [9.694, 8.916, 15.249], [1.578, 1.253, 25.736], [9.357, 8.249, 25.933], [3.405, 8.189, 23.151], [8.005, 9.971, 24.145], [2.998, 6.401, 24.053], [7.225, 1.28, 23.379], [0.247, 3.278, 19.565], [4.107, 8.252, 25.934], [9.688, 9.998, 27.747], [0.568, 1.378, 23.761], [1.957, 1.426, 22.296], [1.798, 4.711, 23.674], [5.616, 10.65, 23.603], [9.864, 5.907, 17.158], [2.251, 4.172, 21.68], [6.469, 3.85, 17.559], [6.901, 9.182, 16.732], [8.657, 3.822, 20.45], [7.031, 2.119, 21.318], [5.389, 7.903, 22.666], [8.55, 3.194, 18.413], [5.67, 7.531, 12.364], [4.311, 2.638, 20.638], [0.523, 1.679, 14.077], [0.172, 10.04, 24.239], [1.513, 8.189, 22.622], [9.223, 8.378, 22.435], [6.493, 6.867, 18.735], [7.276, 7.333, 21.051], [2.894, 10.856, 17.017], [5.434, 2.394, 13.127], [10.077, 6.35, 15.188], [1.883, 7.79, 19.557], [0.204, 5.995, 23.763], [0.358, 7.714, 17.788], [8.619, 8.638, 19.189], [1.24, 6.269, 20.21], [5.264, 5.352, 16.636], [5.871, 7.322, 14.958], [8.498, 7.202, 17.006], [2.471, 9.274, 18.711], [3.974, 0.776, 18.505], [0.463, 7.735, 13.226], [10.147, 1.87, 17.883], [5.031, 7.304, 16.823], [3.424, 8.009, 21.076], [4.064, 8.939, 16.659], [1.723, 1.256, 19.505], [9.24, 9.976, 21.061], [6.702, 2.369, 15.938], [3.924, 6.968, 18.641], [4.73, 3.324, 17.936], [2.873, 4.351, 16.373], [7.837, 4.758, 16.694], [0.516, 10.542, 17.481], [2.109, 2.691, 20.529], [3.069, 6.236, 15.982], [5.555, 9.257, 19.646], [6.618, 0.484, 16.171], [4.497, 0.88, 15.958], [5.54, 0.642, 20.106]]}, "run_times": ["melt and quench of 2 cells with the learned potential PET-MAD, 64 runs (192 atoms): 3,184 to 7,906 s each on 4 vCPUs (AMD EPYC, Intel Xeon).", "r²SCAN relaxation, 128 runs (192 atoms): 1,016 to 10,690 s each on 16 vCPUs (AMD EPYC, Intel Xeon).", "HSE06 single point, 4 runs (192 atoms): 844 to 1,442 s each on 16 vCPUs (AMD EPYC)."]}